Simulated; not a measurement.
{"formula": "GaUI4", "space_group": "C2/m", "property": "effective masses", "method": {"name": "r²SCAN+rVV10 without spin–orbit coupling or phonons, as the bare bands' conductivity masses, averaged over each edge's carriers at 300 K", "program": "The DFT code and BoltzTraP2 26.3.1", "known_error": "We have no test on magnets or on bands as narrow as its holes', whose masses depend strongly on the functional, and whose real carriers often hop as small polarons."}, "notes": ["The layers lie in the bc plane.", "A carrier's mass is the harmonic mean over directions.", "The distance to the next band is the least at one k-point, among the states within 0.1 eV of the edge.", "A density-of-states mass is that of one band with both spins which would hold as many carriers.", "The moments are held in their order, which a real crystal may have lost at 300 K. Another order, even of nearly the same energy, can halve or double a heavy mass.", "Values are capped at 50 mₑ. A heavier mass is only rough, and the interpolation's noise can make it far too light.", "In reality an actinide's 5f bands are much changed by spin–orbit coupling and by correlation, which are left out, so the figures for any edge that is made of them are only a rough guide.", "Coordinates of k are in the reciprocal axes of the conventional cell.", "The remaining notes are on the crystal's structure and ground state.", "A partly filled 5f shell has several states in r²SCAN, and a calculation can end in one that is up to 0.1 eV per atom above the lowest, with another gap and another ranking of the magnetic orders.", "The ground state's moments on uranium are the spins alone, without the orbital moments that spin–orbit coupling brings. The real moments on uranium, and their order, may be quite different, or they may vanish.", "r²SCAN puts the filled 5f levels of uranium too high and the empty ones too low, so the real gap may be much wider than r²SCAN's, as it was by 1.5 to 2 eV in our tests of three dioxides.", "With spin–orbit coupling a gap in r²SCAN+rVV10 is usually too narrow, so it needn't be nearer the real one than the gap without.", "r²SCAN+rVV10 can choose the wrong magnetic order, or give one to a crystal that really has none."], "caution": "Some of these results are doubtful; see the notes after them.", "structure": {"cell": {"a": 14.055, "b": 4.531, "c": 8.092, "beta": 101.33}, "sites": [["Ga", "2a", 0, 0, 0], ["U", "2d", 0, 0.5, 0.5], ["I", "4i", 0.1291, 0, 0.3815], ["I", "4i", 0.3723, 0, 0.1433]], "relaxed_in": "r²SCAN+rVV10", "starting_structure": "a calculated one from the Alexandria database"}, "values": {"electron_mass_mₑ": 0.91, "electron_masses_by_direction_mₑ": {"along b": 0.42, "at 2° from a": 1.2, "at 2° from the normal to the ab plane": 26}, "electron_mass_within_layers_mₑ": 0.8, "electron_density_of_states_mass_mₑ": 1.1, "effective_density_of_conduction_states_at_300_K_per_cm3": 2.7e+19, "conduction_bottom_at": "zone-boundary point k = (1, 0, 0)", "distance_to_the_next_conduction_band_of_its_spin_eV": 0.69, "distance_to_the_conduction_bottom_of_the_other_spin_eV": 0.62, "hole_mass_mₑ": 7.1, "hole_masses_by_direction_mₑ": {"along b": 2.7, "at 3° from c": 24, "at 3° from the normal to the bc plane": "over 50"}, "hole_mass_within_layers_mₑ": 4.8, "hole_density_of_states_mass_mₑ": 7.2, "effective_density_of_valence_states_at_300_K_per_cm3": 4.8e+20, "valence_top_at": "zone-boundary point k = (1, 0, −0.5)", "distance_to_the_next_valence_band_of_its_spin_eV": 0.0, "distance_to_the_valence_top_of_the_other_spin_eV": 0.91}, "ground_state": {"method": "r²SCAN+rVV10", "program": "dft", "energy_above_hull_meV_per_atom": 82, "magnetic_order": "ferromagnetic", "kind_of_order_is_decided_in_this_method": false}, "notes_on_the_results": {"notes": ["Holes, whose edge lies at the zone-boundary point k = (1, 0, −0.5): 2.68 mₑ along b, 24.3 at 3° from c and 90 at 3° from the normal to the bc plane, with a harmonic mean of 7.06. Within the layers the mass runs from 2.68 mₑ along b to 24.4 along c, with a harmonic mean of 4.83. Their density-of-states mass, that of one band with both spins which would hold as many carriers as all their valleys do, is 7.19 mₑ. At the edge's own wavevector, the next band of its spin lies 0.06 eV lower. Among the states within 0.1 eV of the edge, that vertical distance falls to zero. The other spin's edge lies about 0.91 eV lower.", "HSE06 puts the valence top at zone-boundary point k = (0.5, 0.5, 0), so the holes' masses may differ from these.", "The gap of these bands, 0.72 eV, is well under HSE06's, 1.72, so their edges may be other states than the real ones, or have other shapes.", "The remaining notes are on the crystal's structure and ground state.", "The magnetic order is undecided, since the lowest states are too close to rank with confidence."]}, "run_times": {"this_property": ["r²SCAN+rVV10 single point with band energies, 5 runs (6 atoms, 160 k-points, spin-polarised): from 3.3 min (bands at 287 k-points) to 5.9 min (bands at 320 k-points) on 16 vCPUs (Intel Xeon), summing to 24 min.", "BoltzTraP2, band interpolation and Boltzmann transport (6 atoms, 4 bands, 567 irreducible k-points): 4 s on 4 vCPUs (AMD EPYC).", "Together these used 6.4 vCPU-hours."]}}